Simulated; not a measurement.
{"formula": "LiYOTe", "space_group": "P4/nmm", "property": "refractive index and optical absorption", "method": {"name": "r²SCAN by independent particles, moved to HSE06's gap, without excitons, local fields, phonons or spin–orbit coupling", "program": "dft", "known_error": "In our tests on 54 crystals with direct gaps over 1.2 eV, it missed the refractive index measured below the gap by 3% on average, while Abbe numbers were about a quarter too high, and absorption near the edge was often only half the measured."}, "notes": ["If p, d or f levels of Te form a band edge, spin–orbit coupling mixes them, which can brighten a weak or forbidden transition, though not one that parity forbids, and can shrink the spread between polarisations.", "The onsets share the error of HSE06's gap. In our tests on 150 semiconductors to which it gave 1 to 4 eV, HSE06 missed the measured gap by 0.3 eV on average, and was up to about 1 eV too narrow in ionic ones.", "The remaining notes are on the crystal's structure and ground state.", "The gap in r²SCAN is typically 20 to 30% too narrow, by our tests.", "With spin–orbit coupling a gap in r²SCAN is usually too narrow, so it needn't be nearer the real one than the gap without."], "caution": "Some of these results are doubtful; see the notes after them.", "values": {"refractive_index_at_long_wavelengths": 2.42, "electronic_permittivity": 5.86, "refractive_index_at_589_nm": 2.56, "refractive_index_at_589_nm_by_polarisation": {"across c": 2.6, "along c": 2.48}, "birefringence_at_long_wavelengths": 0.09, "birefringence_at_589_nm": 0.118, "abbe_number": null, "onset_of_direct_absorption_at_1_per_μm_eV": 3.79, "onset_above_band_gap_eV": 1.44, "onset_of_direct_absorption_at_10_per_μm_eV": 3.94, "direct_absorption_at_589_nm_per_μm": 0, "efficiency_of_an_ideal_solar_cell_0.5_μm_thick_by_direct_absorption_percent": 0.4}, "structure": {"origin_choice": 2, "cell": {"a": 4.038, "c": 9.525}, "sites": [["Li", "2a", 0.75, 0.25, 0], ["Y", "2c", 0.25, 0.25, 0.391], ["O", "2b", 0.75, 0.25, 0.5], ["Te", "2c", 0.25, 0.25, 0.8092]], "relaxed_in": "r²SCAN", "starting_structure": "a calculated one from the Open Quantum Materials Database"}, "ground_state": {"method": "r²SCAN", "program": "dft", "energy_above_hull_meV_per_atom": 45, "magnetic_order": "none"}, "notes_on_the_results": {"notes": ["Every transition is moved up by 0.25 eV, which makes the least direct gap 3.04 eV, as in HSE06. The band gap in HSE06 is 2.35 eV, and without phonons nothing is absorbed between the two.", "The transition across r²SCAN's least direct gap, at Γ, is forbidden or nearly so: its Kane energy 2|p|²/m is under 0.01 eV. The first transition at that point whose mean Kane energy is 1 eV or more lies 0.77 eV higher.", "Direct absorption that is under 1 per μm, but can still matter in a thick piece, begins at the least direct gap of 3.04 eV.", "Some polarisation reaches 1 per μm at 3.78 eV, and at 4.01 eV all of them do, a spread of 0.24 eV. By axis, it is first reached at 3.78 eV across c and 4.01 eV along c.", "Up to 10 eV, the mean ε₂, smoothed by 0.1 eV, has peaks of 11 at 4.5 eV and 14 at 5.9 eV.", "The mean index rises by 0.1172 from 656 to 486 nm, for an Abbe number of 13.3, which doesn't count, since with phonons the crystal would absorb some of that light across its indirect gap.", "Sunlight (AM1.5G) offers 8.2 mA/cm² above the band gap of 2.35 eV, of which a film 500 nm thick on a mirror, with no reflection at its front, absorbs 0.2 by direct transitions. With only the radiative loss of a perfect absorber with that gap, a film's efficiency would be 0.4%. With so indirect a gap a real film also absorbs with a phonon's help, as silicon does, and could be far more efficient.", "Spin–orbit coupling, which is left out, narrows the least direct gap by 0.29 eV, and may move the onsets by as much."]}, "run_times": {"this_property": ["HSE06 single point with band energies (8 atoms, 64 k-points, bands at 1 k-point): 11 s on 16 vCPUs (Intel Xeon).", "r²SCAN single point with independent-particle optics (8 atoms, 100 k-points, 50-point k-mesh for the optics, 77 bands, k·p interpolation between the k-points): 41 s on 4 vCPUs (Intel Xeon).", "r²SCAN single point with independent-particle optics (8 atoms, 100 k-points, 1 k-point for the optics, 25 empty bands): 13 s on 4 vCPUs (Intel Xeon).", "Together these used 6.5 vCPU-minutes."]}}